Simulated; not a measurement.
{"formula": "InGaO3", "space_group": "P6_3/mmc", "property": "the gap and the moments in a hybrid functional", "method": {"name": "a hybrid functional, starting from the crystal as relaxed in r²SCAN", "program": "dft", "settings": {"hybrid": "PBE0"}, "run_in": "PBE0", "as_run": ["The DFT code calculated the crystal as relaxed in r²SCAN, with no atom moved, in PBE0, which has 25% exact exchange at every range, with the rest of exchange and correlation from PBE."], "in_general": "Bands and any moments are made self-consistent in the hybrid from the ground state's magnetic order, with atoms held and without spin–orbit coupling. The less a crystal screens, the more exact exchange it needs. In our tests against 125 nonmagnetic solids' measured gaps, HSE06 was mostly nearer where PBE0 gave under 5 eV, which averaged 0.5 too wide. PBE0 was nearer above. Beyond 6.5 eV both fell short. The DFT code gives the levels and the moments, and our own scripts find the band edges among them."}, "notes": ["The DFT code calculated the crystal as relaxed in r²SCAN, with no atom moved, in PBE0, which has 25% exact exchange at every range, with the rest of exchange and correlation from PBE."], "structure": {"cell": {"a": 3.321, "c": 12.045}, "sites": [["In", "2a", 0, 0, 0], ["Ga", "2c", "1/3", "2/3", 0.25], ["O", "2b", 0, 0, 0.25], ["O", "4f", "1/3", "2/3", 0.0875]], "relaxed_in": "r²SCAN", "starting_structure": "a measured one from the Crystallography Open Database"}, "values": {"band_gap_by_PBE0_in_eV": 3.98}, "notes_on_the_results": {"notes": ["Band gap (PBE0): 3.98 eV, indirect, from a point near k = (0.25, 0, 0) to Γ. The least direct gap is 4.20 eV, at Γ. r²SCAN's own gap is 2.22 eV, and its least direct gap is 2.46 eV. Here k is in the reciprocal axes of the conventional cell."]}, "run_times": {"this_calculation": ["PBE0 single point with band energies (10 atoms, 98 k-points, bands at 5 k-points): 19 s on 16 vCPUs (AMD EPYC)."]}}